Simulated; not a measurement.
{"formula": "Ca2CuGa3Ge4", "space_group": "P-4m2", "property": "Bader charges", "method": {"name": "r²SCAN, with Bader's analysis of the density", "program": "our DFT code", "known_error": "In our tests on over 100 crystals, our DFT code's and VASP's mean charges of an element differed by 0.01 e in the median, and by about 0.3 e at most, in perchlorates, where our DFT code's match a calculation with all the electrons."}, "notes": ["Sites are numbered by element in the order of the structure's list, and are given only where an element's atoms differ by 0.05 e or more.", "A Bader charge is not an oxidation state: in a salt it's usually smaller, and in an alloy it also counts how the atoms share the space.", "Our own script averages the atoms' charges, and gives any maximum of the density on a bond between two like atoms of a non-metal or metalloid to those atoms.", "Electrons between the atoms, as in an electride, count as an atom's unless the density has a maximum there."], "structure": {"cell": {"a": 4.47, "c": 9.959}, "sites": [["Ca", "2g", 0, 0.5, 0.2389], ["Cu", "1a", 0, 0, 0], ["Ga", "1b", 0.5, 0.5, 0], ["Ga", "2g", 0, 0.5, 0.6287], ["Ge", "1c", 0.5, 0.5, 0.5], ["Ge", "1d", 0, 0, 0.5], ["Ge", "2g", 0, 0.5, 0.8742]], "relaxed_in": "r²SCAN", "starting_structure": "a calculated one from the Alexandria database"}, "values": {"mean_charges_e": {"Ca": 1.43, "Cu": -0.21, "Ga": 0.0, "Ge": -0.67}, "charges_of_unlike_sites_e": {"Ge1": -0.54, "Ge2": -0.56, "Ge3": -0.78}, "mean_basin_volumes_Å3": {"Ca": 15.0, "Cu": 17.2, "Ga": 18.7, "Ge": 23.9}}, "ground_state": {"method": "r²SCAN", "program": "our DFT code", "energy_above_hull_meV_per_atom": 132, "magnetic_order": "none"}, "run_times": {"this_property": ["Our DFT code, r²SCAN single point with Bader charges (10 atoms, 432 k-points): 32 s on 4 vCPUs (AMD EPYC)."]}}